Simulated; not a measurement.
{"capacitor": "A film of polar (Pca2₁) HfO₂ (111), 6 cation planes thick, at the polar bulk's lattice, between W-ended WN(0001) electrodes", "model": "It's a periodic stack at 0 K, which starts as one domain with abrupt, coherent interfaces, though the search may move their outermost anions. One slab of the electrode joins the film's top to the next image's bottom, which shorts the capacitor. The cell's area is 44.9 Å², each plane has 4 of the film's cations, and the electrodes are strained onto it. Unless a change is named, the film starts stoichiometric, with each face ending in a whole plane of O, one for each outermost cation. Its polar axis is at about 55° to its normal. Polarisation is counted from the cubic fluorite's, with every O kept between its two planes of cations.", "method": "Plane-wave PAW DFT in VASP 6.6.1 at 520 eV, with 4 irreducible k-points, Gaussian smearing of 0.15 eV and no spin. For each face the learned potential PET-MAD proposed structures, from a basin-hopping search of the registry and the outermost atoms' places, at one orientation of the electrode. Where it found several low ones, they were ranked by three DFT steps each, in a film of 4 cation planes whose middle was held as in the bulk. The whole stack's atoms and its third cell vector were then relaxed in r²SCAN+rVV10, with PET-MAD proposing the steps. Every other method is a single point on that structure. A barrier is the distance from the Fermi level to the film's band edge, extrapolated to its outermost cations along the straight line of the electrostatic potential at its middle's atoms, whose slope is the field. In a polar (001) fluorite that line is fitted with a tail from each face, which falls to 31% a plane, so its field is the one that the middle would have without the faces' distortions. r²SCAN+rVV10's edges are those of a crystal that repeats the film's middle, on a Γ-centred mesh and without spin–orbit coupling. Each other method's edges are those, moved by its difference from r²SCAN+rVV10 in the bulk. r²SCAN+rVV10, PBEsol, LDA and RPBE, whose gaps are too small, are each self-consistent in the whole stack, as is TASK, whose gap is wider. The values with HSE06's edges keep r²SCAN+rVV10's potential and Fermi level in the stack. The polarisation is the Berry phase of the crystal that repeats the middle, and the displacement field adds the electrons' response to the film's field, by PBEsol's optical permittivity. A layer's offset is null where it lacks a fifth or more of the bulk's anions. A contact is a pair within 1.2 times the sum of its covalent radii, and isn't a bond where anions lie between two metals.", "known_errors": "These ideal interfaces miss our marks against measured ones, which are rough, oxidised and full of defects. Our 52 barriers with HSE06's edges are a mean of 0.6 eV (28%) off, counting three that we couldn't calculate as wholly wrong, and their changes between electrodes 0.47 eV (94%), with 71% of signs right. In GaN the Fermi level always came out too near the valence band, by up to 1.2 eV. In our own tests, HSE06 in the whole stack differed from its edges alone by a mean of 0.15 eV, and by up to 0.7 (25%). An electrode twice as thick moved two stacks' barriers by up to 0.07 eV (3%), and Quantum ESPRESSO matched VASP's PBEsol barriers to a mean of 0.01 eV (under 1%). The barriers' changes on switching also miss our mark. Eight are a mean of 0.7 eV (130%) from measured ones, which is worse than guessing no change. SrRuO₃'s screening length on BaTiO₃ is 2.1 and 3.4 times two measured ones. An electrode twice as thick moved two stacks' changes by 0.05 eV (14 and 10%). Faces of nearly the same energy can have very different barriers, and the search can miss a lower one. Between HfO₂, Hf₀.₅Zr₀.₅O₂ and ZrO₂ on one electrode, beyond the usual shift between those films, 30% of the barriers differed by over 0.25 eV (14% of their mean), and the worst by 2.5 eV, which can reverse the change on switching. So such a difference may come from the face that was found, and not from the film or electrode.", "numerical_checks": "The relaxation took 6 DFT points, and left a largest force of 0.020 eV/Å. A single point with spin ended with moments of up to 0.34 µB, on W, and an energy 0.037 eV a cell lower. A finer k-mesh moves PBEsol's barriers by up to 0.014 eV (0.3% of its gap), and the voltage across the film from 0.659 to 0.646 V (by 2%). Spin moves r²SCAN+rVV10's barriers by up to 0.016 eV (0.3% of its gap), and the voltage across the film from 0.721 to 0.727 V (by 1%).", "doubts": ["The electrode is strained by up to 5.0%."], "the_film's_bulk": {"lattice": "stress-free", "atoms_in_its_cell": 12, "that_cell's_r²SCAN+rVV10_edges_A": [5.221, 5.012, 5.035], "angles_deg": [90.0, 90.0, 90.0], "gaps_eV": {"r²SCAN+rVV10": 4.95, "PBEsol": 4.36, "LDA": 4.28, "RPBE": 4.54, "TASK": 5.82, "HSE06": 6.12}, "the_polar_phase's_r²SCAN+rVV10_polarisation_across_the_film_uC_per_cm2": 32.0, "its_PBEsol_optical_permittivity": 5.09}, "the_electrodes": {"crystal": "NiAs-type WN", "face": "W-ended WN(0001)", "r²SCAN+rVV10_bulk_a_b_c_A": [2.826, 2.826, 5.783], "principal_strains_to_fit_the_film_percent": [-2.5, -5.0], "atomic_planes": 9, "atoms_in_its_first_plane": {"W": 7}}, "on_switching": {"about": "The downward state is the upward one inverted. Each polarity has its own lowest interfaces, so these include any change in their bonding or registry, which a real electrode may not follow. The effective screening length is ε₀ times the barrier's change over the displacement field's, and is negative where that bonding outweighs the imperfect screening.", "either_electrode": {"electron_barrier_with_the_polarisation_pointing_away_less_towards_it_eV": {"r²SCAN+rVV10": -0.72, "PBEsol": -0.66, "LDA": -0.65, "RPBE": -0.67, "TASK": -0.77, "the_methods_agree_in_sign": "yes", "PBEsol_on_a_finer_k-mesh": -0.65, "r²SCAN+rVV10_with_spin": -0.73}, "r²SCAN+rVV10_effective_screening_length_A": -0.078}}, "polarised_upwards": {"outcome": "It stays polar, with 122% of the bulk's polarisation across its middle.", "between_the_outermost_cation_planes_A": 14.69, "barriers_at_the_bottom_and_top_eV": {"HSE06's edges on r²SCAN+rVV10's line-up": {"for_electrons": [2.05, 2.77], "for_holes": [4.07, 3.35]}, "r²SCAN+rVV10": {"for_electrons": [1.62, 2.34], "for_holes": [3.32, 2.6]}, "PBEsol": {"for_electrons": [1.38, 2.04], "for_holes": [2.98, 2.32]}, "LDA": {"for_electrons": [1.31, 1.96], "for_holes": [2.97, 2.31]}, "RPBE": {"for_electrons": [1.52, 2.19], "for_holes": [3.02, 2.35]}, "TASK": {"for_electrons": [2.09, 2.86], "for_holes": [3.72, 2.95]}, "PBEsol_on_a_finer_k-mesh": {"for_electrons": [1.39, 2.04], "for_holes": [2.97, 2.32]}, "r²SCAN+rVV10_with_spin": {"for_electrons": [1.61, 2.33], "for_holes": [3.34, 2.61]}}, "upward_field_in_the_film_MV_per_cm": {"r²SCAN+rVV10": 4.9, "PBEsol": 4.5, "LDA": 4.4, "RPBE": 4.5, "TASK": 5.2}, "r²SCAN+rVV10_in_the_middle": {"upward_polarisation_of_its_structure_at_no_field_uC_per_cm2": 38.9, "upward_displacement_field_uC_per_cm2": 41.1, "strain_across_the_film_percent": -0.1}, "r²SCAN+rVV10_cation_planes_from_the_bottom": {"height_A": [0.0, 2.96, 5.89, 8.83, 11.75, 14.69], "cations'_offset_above_their_layer's_anions_A": [0.19, 0.2, 0.2, 0.2, 0.19, 0.24], "that_offset_in_the_bulk_A": [0.17, 0.17, 0.17, 0.17, 0.17, 0.17], "states_at_the_Fermi_level_per_eV_and_cation": [0.037, 0.0018, 0.00011, 0.00043, 0.0064, 0.14], "nearest_phase_of_each_layer": ["polar upwards, but distorted", "polar upwards", "polar upwards", "polar upwards", "polar upwards", "polar upwards, but distorted"], "cations'_mean_Bader_charge_e": [2.52, 2.65, 2.66, 2.66, 2.66, 2.41]}, "r²SCAN+rVV10_interfaces": {"bottom": {"outermost_cations_to_the_electrode's_first_plane_A": 2.87, "that_plane's_buckling_A": 0.23, "outermost_non-metals'_heights_beyond_those_cations_A": {"O": [0.66, 0.76, 0.87, 1.18]}, "contacts_from_the_film_to_the_electrode": [{"pair": "O–W", "per_nm2": 15.6, "shortest_and_mean_A": [1.99, 2.21]}, {"pair": "Hf–W", "per_nm2": 33.4, "shortest_and_mean_A": [3.0, 3.41]}], "Bader_charge_of_the_electrode's_nearer_half_e_per_nm2": 2.3, "outermost_non-metals'_mean_Bader_charges_e": {"O": -1.27}, "search": "PET-MAD relaxed 192 structures, and DFT tried 4. In J/m² over the chosen one they had 0.00, 0.30, 0.26, 0.07 in r²SCAN+rVV10, roughly, and 0.00, 0.16, 0.18, 0.19 on PET-MAD."}, "top": {"outermost_cations_to_the_electrode's_first_plane_A": 2.78, "that_plane's_buckling_A": 0.17, "outermost_non-metals'_heights_beyond_those_cations_A": {"O": [-0.45, 0.62, 0.68, 1.16]}, "contacts_from_the_film_to_the_electrode": [{"pair": "O–W", "per_nm2": 11.1, "shortest_and_mean_A": [2.04, 2.18]}, {"pair": "Hf–W", "per_nm2": 33.4, "shortest_and_mean_A": [2.89, 3.36]}], "Bader_charge_of_the_electrode's_nearer_half_e_per_nm2": 0.03, "outermost_non-metals'_mean_Bader_charges_e": {"O": -1.29}, "search": "PET-MAD relaxed 192 structures, and DFT tried 4. In J/m² over the chosen one they had 0.07, 0.08, 0.00, 0.20 in r²SCAN+rVV10, roughly, and -0.05, -0.03, 0.00, 0.03 on PET-MAD."}}, "r²SCAN+rVV10_structure": {"formula": "O48Hf24W35N28", "cell_A": [[-3.471, 6.199, 0.0], [-7.237, 0.0, 0.0], [0.866, 1.053, 32.223]], "only_these_atoms_are_printed": "those from 0.7 Å inside the outermost cations' planes to 3.7 Å outside", "atoms_x_y_z_A": "W -6.44 0.05 -3.00; W -5.88 2.62 -2.94; W -3.94 0.94 -2.91; W -7.90 4.40 -2.86; W -1.30 1.76 -2.80; W -3.30 3.63 -2.78; W -5.36 5.33 -2.77; O -5.54 1.10 -1.18; O -7.82 4.40 -0.87; O -1.09 1.56 -0.76; O -3.29 4.09 -0.66; O -5.42 5.26 -0.48; Hf -3.50 6.12 -0.12; Hf -5.16 3.17 -0.05; Hf -7.24 6.16 -0.05; Hf -8.92 3.16 0.22; O -3.58 1.94 0.55; O -4.95 5.58 14.09; O -8.51 3.58 14.24; Hf -3.20 4.21 14.54; Hf -6.74 4.49 14.70; Hf -1.10 1.38 14.72; Hf -4.83 1.46 14.80; O -2.94 2.08 15.31; O -5.02 3.52 15.37; O -10.18 6.08 15.85; W -2.97 1.94 17.36; W -5.05 3.67 17.40; W -7.04 5.48 17.45; W -7.66 2.88 17.52; W -0.96 0.15 17.52; W -5.67 1.03 17.53; W -9.68 4.67 17.53"}}, "run_times": ["r²SCAN+rVV10 relaxation of the film's bulk crystal in VASP (12 atoms): 676 s on 32 vCPUs (AMD EPYC).", "r²SCAN+rVV10, PBEsol, LDA, RPBE, TASK band edges of the film's bulk crystal in VASP (12 atoms): 71 s on 32 vCPUs (AMD EPYC).", "HSE06 band edges of the film's bulk crystal in VASP (12 atoms): 1,942 s on 32 vCPUs (AMD EPYC).", "r²SCAN+rVV10 Berry phases and PBEsol optical permittivity of the film's bulk crystal in VASP (12 atoms): 841 s on 32 vCPUs (AMD EPYC).", "r²SCAN+rVV10 relaxation of an electrode's bulk crystal in VASP (4 atoms): 289 s on 16 vCPUs (Intel Xeon).", "search for an interface's structure with the learned potential PET-MAD, 2 runs (99 atoms): 598 to 617 s each on 32 vCPUs (AMD EPYC).", "first relaxation of a capacitor with the learned potential PET-MAD, 8 runs (111 to 135 atoms): 12 to 27 s each on 8 vCPUs (AMD EPYC, Intel Xeon).", "r²SCAN+rVV10 relaxation of a capacitor in VASP, with steps from PET-MAD, 8 runs (111 to 135 atoms): 1,102 to 3,926 s each on 32 vCPUs (AMD EPYC, Intel Xeon).", "r²SCAN+rVV10 single point of a capacitor in VASP, with Bader charges by critic2 (135 atoms): 1,134 s on 32 vCPUs (AMD EPYC).", "PBEsol, LDA, RPBE single points of a capacitor in VASP (135 atoms): 1,098 s on 32 vCPUs (AMD EPYC).", "PBEsol single point of a capacitor in VASP (135 atoms): 1,164 s on 32 vCPUs (AMD EPYC).", "r²SCAN+rVV10 single point of a capacitor with spin in VASP (135 atoms): 3,735 s on 32 vCPUs (Intel Xeon).", "TASK single point of a capacitor in VASP (135 atoms): 1,130 s on 32 vCPUs (Intel Xeon).", "r²SCAN+rVV10 band edges and Berry phase of a crystal that repeats the film's middle in VASP (12 atoms): 99 s on 32 vCPUs (AMD EPYC)."]}